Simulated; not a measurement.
{"step": "ZrCp2Cl2* + Al(CH3)2Cl* → ZrCp2Cl* + Al(CH3)2Cl2*", "abbreviations": {"Cp": "cyclopentadienyl, C5H5"}, "face": "D0₂₃-ZrAl₃(110)", "about": "Part of a network of reactions for the thermal atomic layer deposition of ZrAl3 on itself. The slab was cut from the crystal at rev-vdW-DF2's lattice (a = 4.007, c = 17.296 Å), and is 8.6 Å thick, with its lowest 57% of atoms held and Al outermost. In rev-vdW-DF2 it had the lowest surface energy of 26 endings of 5 low-index faces that aren't polar, each in its smallest cell, at chemical potentials midway between those of the film's equilibria with its two neighbouring solids. In rev-vdW-DF2's tests of this slab with Cl, CO and an adatom, a finer k-mesh than the energies' moved an energy of adsorption by up to 0.03 eV (1.9%), a wider cell (where the site was the same) by 0.01 eV (0.7%), and more held layers by 0.05 eV (3.6%), where the percentages are of those energies' mean size. The film is taken to be this form of the crystal, though it may grow in another, or be amorphous.", "method": "Plane-wave PAW DFT in our DFT code. rev-vdW-DF2 made the structures and vibrations, from starts that learned potentials proposed, and r²SCAN+rVV10, optB88-vdW and RPBE are single points on those structures. optB88-vdW is close kin to rev-vdW-DF2, so their agreement shows little, and RPBE has no dispersion, so it binds large fragments too weakly. A star marks what is adsorbed. Each fragment is alone in its cell on a clean face, where a film that grows is crowded and rough. Energies are electronic, with no zero-point energy unless they say so. The slab is Al110Zr30, with its lowest 80 atoms held, in a cell of 2.45 nm² by 30 Å, with a dipole correction. Its k-mesh is 2×2 shifted for structures and 2×2 shifted for energies, which are extrapolated from a Gaussian smearing of 0.2 eV. Each energy had a search for lower electronic states. rev-vdW-DF2's also tested for a magnet, and the other methods have spin only where it found one. Wavenumbers are with the slab held still, so by the reduced mass the stretch of a bond to one of its atoms is too low, by up to about half where that atom is much the lighter. Reactants and products are each at their lowest found, and apart, from runs that aren't among those timed here. For a metal complex that any cycle doses, a whole silane, H2, O2, O3 and N2O, that is only among the forms in which it lands from the gas. Atoms count as bonded within 1.22 times the sum of their covalent radii plus 0.1 Å, and hollows of different stacking aren't told apart.", "search": "The learned potential PET-MAD began 36 scans and 80 guesses with the bonds half made, and refined the lowest, which it also tried at 24 other places. Another learned potential climbed from 32 copies of the lowest tops. DFT tried 1 of the lowest paths, and a lower one may exist. Moves between sites and conformers are taken to be faster than the step. One calculator jumped between all these structures, which is the likely cause of any warning on its trajectory's energy.", "known_errors": ["Against 15 barriers of small molecules on Ru, Rh, Ir and NiAl, derived from measurements (three are those of functionals that match molecular beams, one of them RPBE), the mean absolute error was 0.41 eV (46% of the mean size) in rev-vdW-DF2, 0.50 (55%) in r²SCAN+rVV10, 0.35 (39%) in optB88-vdW and 0.16 (18%) in RPBE. On average rev-vdW-DF2 put the 7 from the gas 0.56 eV (77%) too low, the 5 splittings on the surface 0.29 eV (31%) too low and the 3 recombinations 0.28 eV (22%) too high. In rev-vdW-DF2, 29 differences between them of over 0.2 eV (0.87 on average) were 58% off, and 86% had the right sign. So rev-vdW-DF2 missed our pass mark (0.2 eV and 25%, with differences under 50% off and 85% right in sign). RPBE met it. Trends between faces are barely tested. No measured case had a halogen, a precursor or a large ligand, or was on Mo or a silicide.", "In all 26 whole reactions that were checked against tabulated enthalpies (of metal halides, carbonyls and RuO₄), all four methods put the way from the gaseous precursor to the film too far uphill, by a mean 1.6 to 1.9 eV a molecule (47% to 57% of the mean size). Their spread doesn't show this error, and how it's shared among the steps is unknown.", "A random 162 steps were searched again on PET-MAD alone, about three times as hard and from another seed. In rev-vdW-DF2 its top was over 0.1 eV lower (about 14% of a typical barrier) in 24, and that much higher in 11. Only 10 of the lower ones were converged saddles that lead to the products, and those were at most 0.5 eV lower.", "As a test of the program alone, VASP made r²SCAN+rVV10 single points on the same structures for 1099 steps of smaller fragments without spin. Its barriers differed from our DFT code's by a mean 0.004 eV (0.6% of their mean size), and by at most 0.03."], "outcome": "The top is a saddle that was converged on DFT's forces, with a negative curvature along its mode. DFT relaxations from its two sides gave the structures before and after it. Those could stop at 0.05 eV/Å, so either may be a shelf and no true minimum. It's the highest point of a path of several stages, not all of which DFT followed.", "reaction_energy_eV": {"rev-vdW-DF2": -0.14, "r²SCAN+rVV10": 0.0, "optB88-vdW": -0.25, "RPBE": -0.15, "range": "0.25 eV, 185% of their mean size (0.25 eV without RPBE)", "signs": "too near zero to tell"}, "in_rev-vdW-DF2": {"apart": {"ZrCp2Cl2*": "Cl to 1 Al (×2)", "Al(CH3)2Cl*": "Al to 3 Al and 1 Zr; C to 1 Al; Cl to 1 Al", "Al(CH3)2Cl2*": "Cl to 1 Al (×2)", "ZrCp2Cl*": "Zr to 1 Al; Cl to 1 Al"}, "along_the_path": {"before": {"eV_against_the_top_on_the_structures_mesh": -0.58, "parting_Zr1–Cl22_Å": 2.51, "forming_Cl22–Al24_Å": 3.42, "bonded": "Cl to 1 Al (×3); Al to 1 Al"}, "top": {"eV_against_the_top_on_the_structures_mesh": 0.0, "parting_Zr1–Cl22_Å": 2.6, "forming_Cl22–Al24_Å": 2.82, "bonded": "Cl to 1 Al (×3)"}, "after": {"eV_against_the_top_on_the_structures_mesh": -0.5, "parting_Zr1–Cl22_Å": 2.62, "forming_Cl22–Al24_Å": 2.32, "bonded": "Cl to 1 Al (×2)"}}, "at_the_top": {"bonds_to_the_slab_Å": {"Cl22–Al(s)": [2.67], "Cl23–Al(s)": [2.42], "Cl33–Al(s)": [2.64]}, "own_bonds_Å": {"Zr1–C2": 2.5, "Zr1–C4": 2.5, "C2–C4": 1.42, "Zr1–C6": 2.51, "C4–C6": 1.42, "Zr1–C8": 2.5, "C6–C8": 1.42, "Zr1–C10": 2.5, "C2–C10": 1.42, "C8–C10": 1.43, "Zr1–C12": 2.48, "Zr1–C14": 2.53, "C12–C14": 1.42, "Zr1–C16": 2.54, "C14–C16": 1.41, "Zr1–C18": 2.48, "C16–C18": 1.42, "Zr1–C20": 2.46, "C12–C20": 1.43, "C18–C20": 1.42, "Zr1–Cl22": 2.6, "Zr1–Cl23": 2.56, "Cl22–Al24": 2.82, "Al24–C25": 1.96, "Al24–C29": 1.95, "Al24–Cl33": 2.24}, "bader_charge_e": -0.73, "bader_charges_e": {"Zr1": 1.89, "C2": -0.14, "C4": -0.15, "C6": -0.14, "C8": -0.15, "C10": -0.15, "C12": -0.17, "C14": -0.13, "C16": -0.13, "C18": -0.17, "C20": -0.15, "Cl22": -0.8, "Cl23": -0.79, "Al24": 2.24, "C25": -0.71, "C29": -0.74, "Cl33": -0.88}, "work_function_eV": {"clean": 4.21, "with_it": 3.45}, "moment_of_the_cell_μB": 0.49, "largest_move_of_a_slab_atom_Å": 0.13, "wavenumbers_cm-1": "51i 29 32 34 40 45 47 49 55 60 64 75 82 92 104 121 124 134 138 146 162 164 176 191 205 227 269 279 280 312 335 342 343 546 594 595 597 600 603 646 681 704 708 776 781 784 794 798 817 828 829 830 833 875 879 886 908 1000 1003 1003 1011 1047 1052 1056 1058 1116 1121 1179 1180 1243 1250 1351 1354 1355 1367 1385 1393 1395 1405 1417 1421 1424 1429 2924 2936 2992 3000 3014 3030 3109 3118 3129 3132 3132 3139 3142 3151 3153 3161", "structure_Å": "Zr1 0.00 0.00 4.19; C2 -1.94 -0.98 5.43; H3 -2.94 -0.70 5.13; C4 -1.18 -2.07 4.92; H5 -1.51 -2.76 4.14; C6 0.08 -2.09 5.58; H7 0.87 -2.81 5.41; C8 0.11 -1.00 6.48; H9 0.94 -0.73 7.13; C10 -1.14 -0.32 6.39; H11 -1.43 0.56 6.96; C12 -0.11 2.45 4.52; H13 -1.07 2.91 4.77; C14 0.42 2.30 3.21; H15 -0.07 2.56 2.27; C16 1.69 1.68 3.31; H17 2.32 1.39 2.48; C18 1.96 1.44 4.69; H19 2.86 1.00 5.10; C20 0.85 1.94 5.44; H21 0.76 1.95 6.52; Cl22 1.42 -1.49 2.60; Cl23 -1.87 0.10 2.45; Al24 3.46 -3.18 3.57; C25 3.84 -1.92 5.02; H26 4.57 -2.37 5.72; H27 4.31 -1.02 4.61; H28 2.96 -1.61 5.60; C29 2.29 -4.72 3.36; H30 2.81 -5.64 3.68; H31 2.03 -4.85 2.30; H32 1.35 -4.63 3.92; Cl33 5.48 -3.57 2.67; Al(s) 0.94 -1.08 0.00; Al(s) -1.48 0.38 0.08; Al(s) 5.73 -4.01 0.08"}}, "notes": ["ZrCp2Cl2* is taken as it lands from the gas, with no full bond from its Zr to the slab. A form with one may be much lower, and may be the one in which it lands on another face.", "Whatever has over nine atoms other than H is in a wider cell than the rest. Each energy is taken against its own cell's clean slab."], "run_times": ["a search for a fragment's poses with the learned potential PET-MAD (163 atoms): 2,046 s on 16 vCPUs (AMD EPYC).", "a search for a step's saddles with the learned potential PET-MAD (173 atoms): 8,103 s on 16 vCPUs (AMD EPYC).", "rev-vdW-DF2 search for a saddle and its ends in our DFT code, with the learned potential PET-MAD choosing the steps (173 atoms): 18,879 s on 16 vCPUs (AMD EPYC).", "rev-vdW-DF2 relaxation of a slab in our DFT code (140 atoms): 65 s on 16 vCPUs (AMD EPYC).", "rev-vdW-DF2 single point on a slab in our DFT code, with a search for lower electronic states, 3 runs (140 to 173 atoms): 97 to 773 s each on 16 vCPUs (AMD EPYC, Intel Xeon).", "r²SCAN+rVV10 single point on a slab in our DFT code, with a search for lower electronic states, 2 runs (140 to 173 atoms): 175 to 1,530 s each on 16 vCPUs (AMD EPYC, Intel Xeon).", "optB88-vdW single point on a slab in our DFT code, with a search for lower electronic states, 2 runs (140 to 173 atoms): 56 to 723 s each on 16 vCPUs (AMD EPYC, Intel Xeon).", "RPBE single point on a slab in our DFT code, with a search for lower electronic states, 2 runs (140 to 173 atoms): 41 to 244 s each on 16 vCPUs (AMD EPYC).", "searches for saddles and their ends with a learned potential, and not DFT (173 atoms): 25 s on one shared H100.", "rev-vdW-DF2 force constants of an adsorbate by finite differences in our DFT code, 6 runs (173 atoms): 2,136 to 5,356 s each on 16 vCPUs (AMD EPYC, Intel Xeon)."]}